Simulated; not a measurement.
{"formula": "UN", "space_group": "Fm-3m", "property": "relaxed structure and ground state", "method": {"name": "B3LYP", "program": "dft", "in_general": "The crystal is relaxed with density functional theory in a plane-wave PAW code, using B3LYP, a hybrid functional that was fitted to molecules, with a fifth of exact exchange, with spin. DFT starts from a learned potential's guess (PET-MAD or PET-OMat) where that lies near the starting structure, and from the starting structure too where the guess goes far. A few collinear magnetic orders are tried wherever a moment survives, and the relaxation keeps the starting symmetry unless such an order lowers it. All this is at 0 K, for perfectly ordered crystals, without zero-point energy, spin–orbit coupling, a Hubbard U or long-range dispersion forces. Here r²SCAN relaxes each crystal first and searches its magnetic orders. B3LYP then relaxes it again on a coarser k-mesh, and its energy is corrected to the usual mesh by the change that r²SCAN shows between the two. In HSE06, where we tested it, that leaves an error of about 2 meV per atom in an insulator, and up to 20 in a metal. Where both functionals give a crystal no moments and a gap of over 0.15 eV, and r²SCAN shows that the coarser mesh displaces its structure, that is corrected in the same way.", "caveats": ["Elemental U has several states of the f electrons in B3LYP, and we haven't checked that the lowest is found. So a formation energy is less sure than usual.", "The moments on uranium are the spins alone, without the orbital moment, which opposes the spin and is usually as large or larger. The real moments on uranium, and their order, may be quite different, and in many such metals they vanish."]}, "notes": ["The moments on uranium are the spins alone, without the orbital moment, which opposes the spin and is usually as large or larger. The real moments on uranium, and their order, may be quite different, and in many such metals they vanish.", "Uranium has no stable isotope, so this crystal is radioactive.", "B3LYP began from r²SCAN's result, and ran on a coarser k-mesh. Its energy is corrected to the usual mesh by the change that r²SCAN shows between the two, which in a metal leaves it uncertain by 5 to 20 meV per atom.", "Elemental U has several states of the f electrons in B3LYP, and we haven't checked that the lowest is found. So a formation energy is less sure than usual."], "values": {"volume_Å3_per_atom": 15.68, "density_g_per_cm3": 13.34, "formation_energy_eV_per_atom": -1.714, "band_gap_eV": 0.0, "magnetic_order": "ferrimagnetic", "net_spin_moment_μB_per_formula_unit": 0.06, "largest_atomic_spin_moment_μB": 1.78}, "structure": {"cell": {"a": 5.006}, "sites": [["U", "4a", 0, 0, 0], ["N", "4b", 0.5, 0.5, 0.5]], "relaxed_in": "B3LYP", "starting_structure": "a measured one from the Crystallography Open Database", "before_relaxation": {"space_group": "Fm-3m", "cell": {"a": 4.89}, "sites": [["U", "4a", 0, 0, 0], ["N", "4b", 0.5, 0.5, 0.5]]}}, "measured": ["Measured at an unlisted temperature: a = 4.890 Å (Monatshefte für Chemie 110, 1109, 1979; COD 1537957). The relaxed volume is 7.3% larger."], "notes_on_the_results": {"notes": ["Relaxed UN: space group Fm-3m, 2 atoms in the primitive cell, 15.68 Å³ per atom, 13.34 g/cm³", "Neighbours: U has 6 N at 2.50 Å and 12 U at 3.54 Å [UN₆ octahedron]. N has 6 U at 2.50 Å.", "Formation energy: −1.714 eV per atom, from α-U (space group Cmcm) and N₂ molecules.", "Magnetism: undecided, since B3LYP can't rank its best parallel and opposed orders. The results here are for the one that is ferrimagnetic, with a net moment of 0.06 μB per formula unit (μ₀M = 0.022 T). Spins are opposed in half of the U–U pairs at 3.54 Å and in all at 5.01 Å. The pairs that N bridges at over 140° are U–N–U at 5.01 Å (180°), all opposed. The moments within atomic spheres, whose radii are about 0.4 of each atom's shortest bond and so grow with it, are U 1.78 and −1.71 μB. r²SCAN searched the magnetic orders from seven collinear starts, and its best with opposed spins was then relaxed in B3LYP, as were parallel spins. In B3LYP it lies 4.6 meV per U below them, give or take 40 on these k-meshes, which is too little to rank them. The order that can't be ranked against this one has a net moment. In r²SCAN itself, the best order with opposed spins lies 16.4 meV per U below parallel spins.", "The d or f electrons can settle in several states. Started from orbitals that a U had ordered, they end 22 meV per atom lower than from the usual start, before B3LYP moves any atom, and that state is given. The U itself isn't in the result.", "This state strains the crystal by up to 2.2% and shifts atoms by up to 0.01 Å, which is averaged out in the structure above. Before that averaging, half of U has 6 N (4 at 2.48 and 2 at 2.53 Å) and half has 6 N (4 at 2.49 and 2 at 2.55 Å).", "r²SCAN had relaxed the crystal to 14.80 Å³ per atom.", "Band gap (B3LYP): none, so it is a metal."], "on_the_method": {"caveats": ["Its ground state is ferrimagnetic by opposed spins, unequal in size or number, on sites that are all alike in the starting structure."]}}, "run_times": {"this_calculation": ["r²SCAN single point, 12 runs: from 3 s (2 atoms, 7×7×7 k-mesh, spin-polarised) to 92 s (4 atoms, 864 k-points, spin-polarised) on 4 vCPUs (Intel Xeon), summing to 5.2 min.", "r²SCAN single point (4 atoms, 3,610 k-points, spin-polarised): 2.4 min on 16 vCPUs (Intel Xeon).", "r²SCAN relaxation, 3 runs (2 atoms, spin-polarised): from 31 s (15×15×15 k-mesh, 5 steps) to 77 s (20×20×20 k-mesh, 5 steps) on 4 vCPUs (Intel Xeon), summing to 2.6 min.", "r²SCAN relaxation, 3 runs (spin-polarised): from 32 s (8 atoms, 400 k-points, 6 steps) to 80 s (4 atoms, 4,000 k-points, 4 steps) on 16 vCPUs (Intel Xeon), summing to 2.5 min.", "r²SCAN+U single point, 15 runs: from 3 s (2 atoms, 7×7×7 k-mesh, spin-polarised) to 30 s (2 atoms, 19×19×19 k-mesh, spin-polarised) on 4 vCPUs (AMD EPYC), summing to 3.4 min.", "r²SCAN+U single point (4 atoms, 4,000 k-points, spin-polarised): 77 s on 16 vCPUs (AMD EPYC).", "r²SCAN+U search for the lowest filling of the orbitals, 2 runs (spin-polarised, light settings): 5 s (4 atoms, 49 k-points) and 10 s (2 atoms, 5×5×5 k-mesh) on 4 vCPUs (AMD EPYC).", "B3LYP single point, 4 runs (spin-polarised): from 2.5 min (2 atoms, 12×12×12 k-mesh) to 37 min (4 atoms, 864 k-points) on 16 vCPUs, summing to 48 min.", "PBEsol+U single point, 9 runs (spin-polarised): from 1 s (2 atoms, 5×5×5 k-mesh) to 5 s (4 atoms, 49 k-points) on 4 vCPUs (AMD EPYC), summing to 26 s.", "PBEsol+U search for the lowest filling of the orbitals, 2 runs (spin-polarised, light settings): 7 s (2 atoms, 5×5×5 k-mesh) and 13 s (4 atoms, 49 k-points) on 4 vCPUs (AMD EPYC).", "B3LYP single point, with its SCF unconverged (4 atoms, 864 k-points, spin-polarised): 30 min on 16 vCPUs (AMD EPYC).", "B3LYP relaxation, 2 runs (spin-polarised): 12 min (2 atoms, 12×12×12 k-mesh, 6 steps) and 1.7 h (4 atoms, 864 k-points, 8 steps) on 16 vCPUs (AMD EPYC).", "Together these used 54 vCPU-hours."]}}